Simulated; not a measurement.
{"formula": "Ba2Bi3", "space_group": "Immm", "property": "Raman spectrum", "method": {"name": "harmonic modes at Γ, from force constants by displacements in r²SCAN+rVV10", "program": "The DFT code, with our own scripts for the modes and their symmetries", "known_error": "In our tests on 8 metals, half of 23 measured Raman lines were met within 2.1%, but three were 13 to 15% off."}, "notes": ["Only a few kinds of bond are examined in naming a mode's motion, so it may also stretch others.", "The lines' areas aren't calculated.", "The k-points can move a metal's low modes far: in our tests a denser mesh raised one by half in one metal, and made a large imaginary one real in another.", "The vibrations are calculated without spin–orbit coupling, which can shift them with such heavy atoms."], "caution": "Some of these results are doubtful; see the notes after them.", "structure": {"cell": {"a": 4.79, "b": 7.908, "c": 10.165}, "sites": [["Ba", "4i", 0, 0, 0.2766], ["Bi", "2b", 0, 0.5, 0.5], ["Bi", "4g", 0, 0.2955, 0]], "relaxed_in": "r²SCAN+rVV10", "starting_structure": "a measured one from the Crystallography Open Database"}, "values": {"lines_allowed_by_symmetry": 6, "strongest_line_cm-1": null, "strongest_line_percent_of_area": null, "strongest_line_efficiency_1e-9_per_cm_per_sr": null, "total_efficiency_1e-9_per_cm_per_sr": null, "lines": [{"frequency_cm-1": 40, "symmetry": "B3g", "kinetic_energy_and_motion": "Bi 65%, Ba 35%"}, {"frequency_cm-1": 57, "symmetry": "B1g", "kinetic_energy_and_motion": "Bi 100%; stretches Bi–Bi"}, {"frequency_cm-1": 71, "symmetry": "Ag", "kinetic_energy_and_motion": "Ba 53%, Bi 47%; stretches Bi–Bi"}, {"frequency_cm-1": 73, "symmetry": "B2g", "kinetic_energy_and_motion": "Ba 100%"}, {"frequency_cm-1": 91, "symmetry": "B3g", "kinetic_energy_and_motion": "Ba 65%, Bi 35%"}, {"frequency_cm-1": 110, "symmetry": "Ag", "kinetic_energy_and_motion": "Bi 53%, Ba 47%; stretches Bi–Bi"}], "optical_modes_by_where_symmetry_allows_them": {"Raman": "2Ag + B1g + B2g + 2B3g", "infrared": "2B1u + 2B2u + 2B3u"}}, "ground_state": {"method": "r²SCAN+rVV10", "program": "dft", "energy_above_hull_meV_per_atom": 0, "magnetic_order": "none"}, "notes_on_the_results": {"notes": ["In r²SCAN+rVV10 the crystal has no gap, so any laser would be in resonance.", "A separate calculation of its harmonic spectrum, by frozen waves, found no imaginary mode at its own wavevectors.", "The remaining notes are on the crystal's structure and ground state.", "Learned potentials relaxed some other structures of this formula and put them higher, and DFT didn't calculate them, so one may still be lower."]}, "run_times": {"this_property": ["r²SCAN+rVV10 finite-difference Γ-point phonons with their ground state (5 atoms, 540 k-points): 2.8 min on 16 vCPUs (AMD EPYC)."]}}